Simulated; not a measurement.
{"formula": "MnPt3Ga", "space_group": "C2/c", "property": "magnetic ground state among collinear orders", "method": {"name": "r²SCAN", "program": "dft", "known_error": "On metals of V to Ni other than oxides and halides in our tests, it told rightly whether a magnet has a net moment or is an antiferromagnet in 82 of 96, made strong magnets' net moments 14% too large on average, and gave moments to 13 of 22 that have no magnetic order. Its competing phases and elements may have used any of our builds. Put on one zero, their energies agreed within 0.13 meV per atom in nine of ten, but about one magnetic run in fifty ended in another state."}, "notes": ["The moments are spins alone, and a site's is that within a sphere whose radius is about 0.4 of its atom's shortest bond.", "A label such as Pt3 counts that element's sites, in the structure's order.", "The values with spin–orbit coupling rest on a further run, with no atom moved and the spins started along c. All the others leave it out.", "Plain r²SCAN's moments in the antiferromagnetic metals that we tested were about right where the measured ones are large, but 1 to 2 μB too high where those are about 2 μB or less. Plain r²SCAN also gives moments, small or large, to many metals that have no magnetic order."], "caution": "Some of these results are doubtful; see the notes after them.", "values": {"magnetic_order": "antiferromagnetic", "kind_of_order_is_decided_in_this_method": true, "net_moment_μB_per_formula_unit": 0.0, "site_moments_μB": {"Mn": [3.93, -3.93], "Pt3": [0.06, -0.06]}, "with_spin_orbit": {"sizes_of_spin_moments_μB": {"Mn": 3.91}}, "without_it_on_the_same_k_points": {"sizes_of_spin_moments_μB": {"Mn": 3.93}}, "list_of_orders": [{"order": "the ground state's order (spins opposed in none of the Mn–Mn pairs at 4.14 Å, all at 4.50 Å and half at 5.03 Å)", "energy_meV_per_magnetic_atom": -46}, {"order": "spins opposed in half of the Mn–Mn pairs at 4.14 Å, half at 4.50 Å and none at 5.03 Å", "energy_meV_per_magnetic_atom": -31}, {"order": "spins opposed in half of the Mn–Mn pairs at 4.14 Å, half at 4.50 Å and half at 5.03 Å", "energy_meV_per_magnetic_atom": -4.8}, {"order": "spins opposed in all of the Mn–Mn pairs at 4.14 Å, all at 4.50 Å and half at 5.03 Å", "energy_meV_per_magnetic_atom": -1.2}, {"order": "parallel spins", "energy_meV_per_magnetic_atom": 0}]}, "structure": {"cell": {"a": 4.52, "b": 14.922, "c": 4.524, "beta": 102.95}, "sites": [["Mn", "4e", 0, 0.1487, 0.25], ["Pt", "4e", 0, 0.5601, 0.25], ["Pt", "4e", 0, 0.7502, 0.25], ["Pt", "4e", 0, 0.941, 0.25], ["Ga", "4e", 0, 0.3539, 0.25]], "relaxed_in": "r²SCAN", "starting_structure": "a calculated one from the Alexandria database"}, "ground_state": {"method": "r²SCAN", "program": "dft", "energy_above_hull_meV_per_atom": 69}, "notes_on_the_results": {"notes": ["By their coarse meshes of k-points, the list's energies can be several meV off.", "Spins are parallel out to 4.13 Å, and opposed in all of the Mn–Mn pairs at 4.52 Å and in all at 4.65 Å.", "This is the lowest state found from nine collinear starts. The list's distances and energies, per Mn, are from rougher runs with fewer k-points, on the structure relaxed from parallel spins. With the two compared states relaxed and with the full k-points, this state lies 51 meV per Mn below parallel spins. The list leaves out further states, from −1.0 up.", "By our own fit to the orders' energies, the couplings compete. So a non-collinear order, which this search leaves out, may be lower.", "In its magnetic order, a distortion strains the crystal by up to 0.5% and shifts atoms by up to 0.01 Å, which is averaged out in the structure that is given."]}}